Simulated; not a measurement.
{"formula": "NbMn4Sn", "space_group": "F-43m", "property": "relaxed structure and formation energy", "method": {"name": "r²SCAN", "program": "dft", "known_error": "On magnetic metals in our tests, it missed measured formation enthalpies by 0.08 eV per atom and volumes by 2% on average. Its competing phases and elements may have used any of our builds. Put on one zero, their energies agreed within 0.13 meV per atom in nine of ten, but about one magnetic run in fifty ended in another state."}, "notes": ["A learned potential took the relaxation's first steps, and DFT finished it. No distortion of lower symmetry was looked for, except any that an order of spins or orbitals brings, so the crystal may be unstable against one.", "The values with spin–orbit coupling rest on a further run, with no atom moved and the spins started along c. All the others leave it out.", "The hull is built from a list of measured and predicted phases of these elements, in the same method. Most of those were relaxed by a learned potential and then loosely by DFT, which in a few left the potential's cell as it was.", "In our tests the cohesive energies of 22 transition metals missed by 0.4 eV per atom on average, and a compound carries its elements' errors in proportion.", "The states at the Fermi level are averaged over about 0.1 eV.", "Our list of phases has no other structure of this formula, so none was compared.", "r²SCAN puts grey tin, the reference for Sn, about 0.1 eV per atom too far below white tin, the metal (against the real difference in Mehl et al., arXiv:2010.07168). So a metal's formation energy can be about 0.1 eV too high for each Sn atom, as our fit to measured intermetallics also finds, with a wide scatter. That changes its energy above the hull only where elemental Sn is a competing phase.", "r²SCAN can give a metal moments that are too large, or that the real one lacks, and can choose the wrong order."], "caution": "Some of these results are doubtful; see the notes after them.", "structure": {"cell": {"a": 7.056}, "sites": [["Nb", "4a", 0, 0, 0], ["Mn", "16e", 0.6248, 0.6248, 0.6248], ["Sn", "4c", 0.25, 0.25, 0.25]], "relaxed_in": "r²SCAN", "before_relaxation": {"source": "a calculated one from the Alexandria database", "space_group": "F-43m", "cell": {"a": 6.893}, "sites": [["Nb", "4a", 0, 0, 0], ["Mn", "16e", 0.6244, 0.6244, 0.6244], ["Sn", "4c", 0.25, 0.25, 0.25]]}}, "values": {"formation_energy_eV_per_atom": 0.027, "energy_above_hull_meV_per_atom": 111, "cohesive_energy_eV_per_atom": 3.74, "band_gap_eV": 0.0, "states_at_fermi_level_per_eV_per_atom": 0.74, "unenhanced_sommerfeld_coefficient_mJ_per_K2_per_mol_of_atoms": 1.74, "density_g_per_cm3": 8.16, "volume_Å3_per_atom": 14.64, "magnetic_order": "antiferromagnetic", "kind_of_order_is_decided_in_this_method": true, "net_moment_μB_per_formula_unit": 0.0, "formation_energy_with_spin_orbit_eV_per_atom": 0.027, "band_gap_with_spin_orbit_eV": 0.0, "states_at_fermi_level_with_spin_orbit_per_eV_per_atom": 0.73, "dimensions_of_bonding": 3, "is_polar": false, "nearest_neighbours_Å": {"Mn–Mn": 2.49, "Mn–Sn": 2.92, "Nb–Mn": 2.93}, "neighbours": {"Nb": "12 Mn at 2.93 Å and 4 Sn at 3.06 Å", "Mn": "6 Mn (3 at 2.49 and 3 at 2.50 Å), 3 Sn at 2.92 Å and 3 Nb at 2.93 Å [icosahedron]", "Sn": "12 Mn at 2.92 Å and 4 Nb at 3.06 Å"}, "lowest_mixture_of_other_formulas": [{"formula": "Mn2NbSn", "space_group": "Cmcm", "share_of_atoms": 0.667, "formation_energy_eV_per_atom": -0.125, "structure_is_from": "our own calculations"}, {"formula": "Mn", "share_of_atoms": 0.333}], "energy_above_that_mixture_meV_per_atom": 111}, "notes_on_the_results": {"notes": ["The formation energy is relative to bcc Nb, antiferromagnetic δ-Mn (lower in r²SCAN than its usual form) and grey Sn.", "In its magnetic order, a distortion shifts atoms by up to 0.04 Å, which is averaged out in the structure that is given."]}, "run_times": {"relaxation_and_ground_state": ["The learned potential PET-OMat, first guess at the structure, which DFT may not use (6 atoms): 8 s on 4 vCPUs (Intel Xeon).", "r²SCAN single point, 3 runs (6 atoms, spin-polarised): from 22 s (5×5×5 k-mesh) to 53 s (8×8×8 k-mesh, light settings) on 4 vCPUs (Intel Xeon), summing to 1.7 min.", "r²SCAN relaxation, 2 runs (6 atoms, spin-polarised): 26 s (432 k-points, 5 steps) and 30 s (8×8×8 k-mesh, 8 steps) on 4 vCPUs (Intel Xeon).", "r²SCAN relaxation, 2 runs (spin-polarised): 7 s (6 atoms, 432 k-points, 6 steps) and 47 s (12 atoms, 216 k-points, 7 steps) on 16 vCPUs.", "r²SCAN single point, 19 runs: from 8 s (6 atoms, 8×8×8 k-mesh, light settings) to 64 s (12 atoms, 256 k-points, spin-polarised, light settings) on 4 vCPUs (Intel Xeon), summing to 8.9 min.", "r²SCAN single point, 6 runs (12 atoms, spin-polarised): from 6 s (256 k-points, light settings) to 35 s (490 k-points) on 16 vCPUs, summing to 84 s.", "r²SCAN single point with band energies (12 atoms, 490 k-points, bands at 144 k-points, spin-polarised): 21 s on 16 vCPUs (AMD EPYC).", "r²SCAN single point with density of states (12 atoms, 108 k-points, 864-point k-mesh for the density of states, spin-polarised): 25 s on 16 vCPUs (Intel Xeon).", "r²SCAN+SOC single point with density of states (12 atoms, 108 k-points, 864-point k-mesh for the density of states): 77 s on 16 vCPUs (Intel Xeon).", "Together these used 1.9 vCPU-hours."]}}